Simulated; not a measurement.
{"formula": "ScZrPd2Zn2", "space_group": "P-3m1", "property": "relaxed structure and formation energy", "method": {"name": "r²SCAN", "program": "dft", "known_error": "On alloys and other crystals with few anions or none in our tests, it missed measured formation enthalpies by 0.05 eV per atom and volumes by 1.5% on average. Its competing phases and elements may have used any of our builds. Put on one zero, their energies agreed within 0.13 meV per atom in nine of ten, but about one magnetic run in fifty ended in another state."}, "notes": ["A learned potential took the relaxation's first steps, and DFT finished it. No distortion of lower symmetry was looked for, except any that an order of spins or orbitals brings, so the crystal may be unstable against one.", "The hull is built from a list of measured and predicted phases of these elements, in the same method. Most of those were relaxed by a learned potential and then loosely by DFT, which in a few left the potential's cell as it was.", "In our tests the cohesive energies of 22 transition metals missed by 0.4 eV per atom on average, and a compound carries its elements' errors in proportion.", "The states at the Fermi level are averaged over about 0.1 eV.", "Our list of phases has no other structure of this formula, so none was compared."], "structure": {"cell": {"a": 4.424, "c": 5.97}, "sites": [["Sc", "1a", 0, 0, 0], ["Zr", "1b", 0, 0, 0.5], ["Pd", "2d", "1/3", "2/3", 0.2503], ["Zn", "2d", "1/3", "2/3", 0.7515]], "relaxed_in": "r²SCAN", "before_relaxation": {"source": "a calculated one from the Alexandria database", "space_group": "P-3m1", "cell": {"a": 4.483, "c": 5.914}, "sites": [["Sc", "1a", 0, 0, 0], ["Zr", "1b", 0, 0, 0.5], ["Pd", "2d", "1/3", "2/3", 0.2493], ["Zn", "2d", "1/3", "2/3", 0.7518]]}}, "values": {"formation_energy_eV_per_atom": -0.611, "energy_above_hull_meV_per_atom": 58, "cohesive_energy_eV_per_atom": 4.09, "band_gap_eV": 0.0, "states_at_fermi_level_per_eV_per_atom": 0.61, "unenhanced_sommerfeld_coefficient_mJ_per_K2_per_mol_of_atoms": 1.44, "density_g_per_cm3": 7.87, "volume_Å3_per_atom": 16.86, "magnetic_order": "none", "dimensions_of_bonding": 3, "is_polar": false, "nearest_neighbours_Å": {"Pd–Zn": 2.55, "Sc–Zn": 2.95, "Zr–Pd": 2.96}, "neighbours": {"Sc": "6 Zn at 2.95 Å, 6 Pd at 2.96 Å and 2 Zr at 2.99 Å", "Zr": "6 Pd at 2.96 Å, 6 Zn at 2.96 Å and 2 Sc at 2.99 Å", "Pd": "5 Zn (3 at 2.55, 1 at 2.98 and 1 at 2.99 Å), 3 Zr at 2.96 Å and 3 Sc at 2.96 Å", "Zn": "5 Pd (3 at 2.55, 1 at 2.98 and 1 at 2.99 Å), 3 Sc at 2.95 Å and 3 Zr at 2.96 Å"}, "shortest_distances_of_other_pairs_Å": {"Zn–Zn": 3.91, "Pd–Pd": 3.93}, "lowest_mixture_of_other_formulas": [{"formula": "ScPdZn", "space_group": "Cmcm", "share_of_atoms": 0.5, "formation_energy_eV_per_atom": -0.739, "structure_is_from": "the Materials Project"}, {"formula": "ZrPdZn", "space_group": "P-62m", "share_of_atoms": 0.5, "formation_energy_eV_per_atom": -0.6, "structure_is_from": "our own calculations"}], "energy_above_that_mixture_meV_per_atom": 58}, "notes_on_the_results": {"notes": ["The formation energy is relative to hcp Sc (ferromagnetic in r²SCAN, unlike the real metal; the moments lower that metal by about 40 meV per Sc atom), ω-Zr (lower in r²SCAN than its usual form), fcc Pd (ferromagnetic in r²SCAN, unlike the real metal; the moments lower that metal by about 10 meV per Pd atom) and hcp Zn.", "No lower state came from starting with parallel or opposed spins."]}, "run_times": {"relaxation_and_ground_state": ["The learned potential PET-MAD, first guess at the structure, which DFT may not use (6 atoms): 12 s on 4 vCPUs (AMD EPYC).", "r²SCAN single point, 7 runs: from 7 s (6 atoms, 384 k-points, light settings) to 20 s (12 atoms, 192 k-points, spin-polarised, light settings) on 4 vCPUs (AMD EPYC), summing to 83 s.", "r²SCAN single point, 2 runs (12 atoms, 192 k-points, spin-polarised, light settings): 13 to 15 s each on 16 vCPUs (AMD EPYC).", "r²SCAN relaxation (6 atoms, 450 k-points, 5 steps): 15 s on 4 vCPUs (AMD EPYC).", "r²SCAN relaxation (6 atoms, 972 k-points, 5 steps): 11 s on 16 vCPUs (AMD EPYC).", "r²SCAN single point with band energies (6 atoms, 525 k-points, bands at 231 k-points): 14 s on 4 vCPUs (AMD EPYC).", "Together these used 19 vCPU-minutes."]}}